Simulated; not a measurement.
{"title": "First ligand exchange, on hydroxylated α-Al₂O₃(0001), with 15.3 bridging OH per nm²: Ti(OiPr)₄ binds at O–H and loses OiPr as iPrOH", "sort": "first ligand exchange", "process": "Steps of this sort occur in a precursor's half-cycle of atomic layer deposition. These molecules and this surface are one of many combinations that were calculated for comparison, and need not be a working process.", "equation": "O–H* + Ti(OiPr)₄ → O–Ti(OiPr)₃* + iPrOH", "notation": "A star marks what is bound to the surface. OiPr is isopropoxo.", "surface": "hydroxylated α-Al₂O₃(0001), with 15.3 bridging OH per nm²", "molecules": ["Ti(OiPr)₄, tetraisopropoxotitanium (TTIP)", "iPrOH, isopropanol"], "series": [{"series": "on several surfaces: Ti(OiPr)₄ binds at X–H and loses OiPr as iPrOH", "what_changes": "the surface", "here": "hydroxylated α-Al₂O₃(0001), with 15.3 bridging OH per nm²"}, {"series": "on hydroxylated α-Al₂O₃(0001), with 15.3 bridging OH per nm²: TiL₄ binds at O–H and loses L as HL", "what_changes": "the ligand L", "here": "OiPr"}, {"series": "on hydroxylated α-Al₂O₃(0001), with 15.3 bridging OH per nm²: Ti(OiPr)₄ loses one OiPr after another, the first as it arrives from the gas", "what_changes": "the number of ligands already lost", "here": 0}], "method": {"slab": "The slab was cut from the bulk crystal, with 4 Al–O₃–Al layers, of which the lowest is held. Each outer Al was replaced by three H. Its back is bare and relaxed. The cell has r²SCAN+rVV10's own lattice constants. For this record DFT relaxed all but the 35 held atoms of the slab's 154 (Al₄₉H₂₁O₈₄), in a periodic cell of 12.58 by 12.58 Å at 120° (1.37 nm²) that is 27.5 Å high.", "dft": "Plane-wave PAW DFT in our DFT code, with a cutoff of 540 eV (around which the plane waves fade out), the Γ point alone, Gaussian smearing of 0.01 eV and a dipole correction. Each gas is one molecule in a box, at the same cutoff. Structures were converged on r²SCAN+rVV10's own forces, to 0.03 eV/Å unless a doubt says otherwise, by our optimiser, in which a learned potential only chooses the next point. Each energy is then a single point with a search for lower electronic states, magnetic ones included. The values in HSE06-D3(BJ), rev-vdW-DF2, RPBE and ωB97M-V are such single points on r²SCAN+rVV10's structures, and not those methods' own minima or saddles. RPBE has no dispersion term, so can put a state that dispersion binds, as it does a large adsorbed molecule, far too high.", "search": "Paths were searched with the potential PET-MAD (PET-MAD-S 1.6, learned from r²SCAN without spin), with D3(BJ) added. From 28 choices of reacting atoms it relaxed 256 poses with the bonds half made, tried to climb from 36 of them to saddles, and drove the bonds from 20 other starts, and found 30 paths, repeats included. The choices were of these sorts: at an OH bonded to two Al, with that group's own hydrogen; at an OH bonded to two Al, with the proton of a neighbour, an OH bonded to two Al; at an OH bonded to two Al, with that group's own hydrogen, from a start that also touches an OH bonded to two Al. A second learned potential made 192 further searches for saddles and relaxed 200 poses of the adsorbed gas. 5 of the lowest paths were then tried in DFT. The record gives one that runs downhill from the gas if there is one, and otherwise the lowest, preferring those without side reactions. Each saddle has a negative curvature in DFT, and was followed down on both sides. A lower path, or another reaction altogether, may exist. Any barrier between the gas and the path's start wasn't searched for in DFT.", "zero_point_terms": "They are harmonic, from the vibrations of 14 atoms at and around the reacting bonds, with all the others held. Each is for r²SCAN+rVV10's own states, and needn't suit a method whose value is between others. None is given for a value whose free molecule isn't wholly among those atoms.", "warnings": "The optimiser's points go through the program's interface for dynamics, which can warn of a trajectory's energy whenever the search jumps to an unrelated structure. A real change of electronic state at a given structure shows against its single point, and is then listed as a doubt."}, "known_errors": ["This sort of step missed our check against measurements. Against 4 measured apparent activation energies, of silanes with silica's OH and of water with Al–CH₃, with zero-point terms added, r²SCAN+rVV10 was off by 0.27 eV on average (31% of their mean size), and too low in 2. On the same structures the error was 0.26 eV (30%) in HSE06-D3(BJ), 0.28 eV (33%) in rev-vdW-DF2, 0.48 eV (56%) in RPBE. Of 5 differences over 0.3 eV between those cases, r²SCAN+rVV10 had the right sign in 3, and was off by 0.45 eV (55%) on average. One reference was measured in supercritical CO₂, and one is our slope through two measured rates. No barrier of a metal precursor, or on a nitride, was checked. As a rough test of energies, one molecule's ligand exchanges in r²SCAN+rVV10 released this share of a whole cycle's measured heat, which includes the film's condensation: 72% for Al₂O₃.", "In 97 random steps of this kind, searched with one potential, a second search with twice the tries found a path more than 0.1 eV lower, or one with no barrier, in 16, where barriers averaged 0.9 eV. Three slower ones hadn't ended, and neither search can find a mechanism that wasn't among its routes.", "On our structures, mostly of non-metals, VASP's single points repeated 133 of r²SCAN+rVV10's barriers to 0.008 eV on average (1% of their mean size), and 159 reaction energies to 0.012 eV (1%). A finer k-mesh moved such values by under 0.01 eV on average (under 1%), and by 0.17 eV at most.", "Energies are electronic ones, extrapolated to no smearing, with no zero-point, thermal or entropy terms and no spin–orbit coupling. They hold for this slab and coverage, and the slab's size wasn't varied for this case."], "reacting_bonds": {"site_and_mechanism": "at an OH bonded to two Al, with that group's own hydrogen, from a start that also touches an OH bonded to two Al", "bonds_to_form": ["H135–O170", "Ti155–O114"], "bonds_to_break": ["O114–H135"], "pairs_that_the_search_drew_together": ["Ti155–O128"], "bonds_free_to_break_or_stay": ["Ti155–O170"]}, "outcome": "One saddle was found on the path.", "values": [{"quantity": "barrier", "definition": "The energy of the saddle less that of the adsorbed complex. The path itself starts 0.23 eV above the latter, and no barrier between those two was calculated.", "eV": {"r²SCAN+rVV10": 0.89, "HSE06-D3(BJ)": 0.98, "rev-vdW-DF2": 0.93, "RPBE": 1.44, "ωB97M-V": 1.05}, "agreement": "The slab's 4 methods with dispersion span 0.16 eV, or 18% of r²SCAN+rVV10's value.", "zero_point_term_to_add_eV": {"r²SCAN+rVV10": -0.12}}, {"quantity": "saddle's energy from the gas", "definition": "The energy of the saddle less that of the reactants apart. It's negative where the saddle lies below the gas's level.", "eV": {"r²SCAN+rVV10": -0.76, "HSE06-D3(BJ)": -0.79, "rev-vdW-DF2": -0.48, "RPBE": 2.31, "ωB97M-V": -0.68}, "agreement": "The slab's 4 methods with dispersion agree on the sign, and span 0.31 eV, or 41% of r²SCAN+rVV10's value. RPBE, without dispersion, has the opposite sign to r²SCAN+rVV10."}, {"quantity": "reverse barrier", "definition": "The energy of the saddle less that of the path's end.", "eV": {"r²SCAN+rVV10": 1.02, "HSE06-D3(BJ)": 1.17, "rev-vdW-DF2": 1.06, "RPBE": 1.4, "ωB97M-V": 1.17}, "agreement": "The slab's 4 methods with dispersion span 0.15 eV, or 15% of r²SCAN+rVV10's value.", "zero_point_term_to_add_eV": {"r²SCAN+rVV10": -0.14}}, {"quantity": "largest rise", "definition": "Each method's own largest rise from one state to a later one, between the reactants and the products, among the states that it calculated. In r²SCAN+rVV10 it's from the path's end to the products apart.", "eV": {"r²SCAN+rVV10": 0.9, "HSE06-D3(BJ)": 0.98, "rev-vdW-DF2": 0.93, "RPBE": 2.31, "ωB97M-V": 1.05}, "agreement": "The slab's 4 methods with dispersion span 0.15 eV, or 17% of r²SCAN+rVV10's value."}, {"quantity": "adsorption energy", "definition": "The energy of the adsorbed complex less that of the reactants apart. It's negative where the gas binds, before it reacts. Only places near the reacting sites were searched.", "eV": {"r²SCAN+rVV10": -1.66, "HSE06-D3(BJ)": -1.76, "rev-vdW-DF2": -1.41, "RPBE": 0.87, "ωB97M-V": -1.74}, "agreement": "The slab's 4 methods with dispersion agree on the sign, and span 0.35 eV, or 21% of r²SCAN+rVV10's value. RPBE, without dispersion, has the opposite sign to r²SCAN+rVV10."}, {"quantity": "reaction energy", "definition": "The energy of the products apart less that of the reactants apart. It's negative where the step releases energy. The surface after was relaxed from this path's end, and may not be in its lowest form.", "eV": {"r²SCAN+rVV10": -0.88, "HSE06-D3(BJ)": -1.06, "rev-vdW-DF2": -0.69, "RPBE": 0.82, "ωB97M-V": -0.94}, "agreement": "The slab's 4 methods with dispersion agree on the sign, and span 0.37 eV, or 42% of r²SCAN+rVV10's value. RPBE, without dispersion, has the opposite sign to r²SCAN+rVV10."}, {"quantity": "reaction energy to the lowest product found", "definition": "The same equation's energy, to the lowest product of a separate search over sites and conformers, which a learned potential proposed and DFT relaxed. No path to that product was calculated. This case's series take this value. Its route or site, before it relaxed: at an OH bonded to two Al, with that group's own hydrogen. In it O128 is bonded to Al109, Ti155 and Al100; Ti155 is bonded to O192, O128, O181, O159, O124 and O116.", "eV": {"r²SCAN+rVV10": -1.26, "HSE06-D3(BJ)": -1.42, "rev-vdW-DF2": -1.07, "RPBE": 0.51, "ωB97M-V": -1.32}, "agreement": "The slab's 4 methods with dispersion agree on the sign, and span 0.35 eV, or 28% of r²SCAN+rVV10's value. RPBE, without dispersion, has the opposite sign to r²SCAN+rVV10."}, {"quantity": "reaction energy before anything leaves", "definition": "The energy of the path's end less that of the reactants apart.", "eV": {"r²SCAN+rVV10": -1.79, "HSE06-D3(BJ)": -1.96, "rev-vdW-DF2": -1.54, "RPBE": 0.91, "ωB97M-V": -1.86}, "agreement": "The slab's 4 methods with dispersion agree on the sign, and span 0.42 eV, or 23% of r²SCAN+rVV10's value. RPBE, without dispersion, has the opposite sign to r²SCAN+rVV10."}, {"quantity": "desorption energy of what leaves", "definition": "The energy of the products apart less that of the path's end. It includes the surface's relaxation afterwards, and no barrier to it was searched for.", "eV": {"r²SCAN+rVV10": 0.9, "HSE06-D3(BJ)": 0.9, "rev-vdW-DF2": 0.85, "RPBE": -0.09, "ωB97M-V": 0.92}, "agreement": "The slab's 4 methods with dispersion agree on the sign, and span 0.07 eV, or 8% of r²SCAN+rVV10's value. RPBE, without dispersion, has the opposite sign to r²SCAN+rVV10."}], "rate_constants": {"about": "log₁₀ of rates in s⁻¹ over one saddle at one site, by harmonic transition-state theory. Each takes its method's energies, and r²SCAN+rVV10's quantum vibrations of the atoms that the zero-point terms cover, with those under 50 cm⁻¹ raised to that. The spread is that of the methods with dispersion. It isn't the whole error, since tunnelling, other paths, anharmonic motion and the other atoms' entropy are left out. None is given where a barrier is too low for the theory, or from a molecule that the method binds by under 3kT. They haven't been checked against measurements, and aren't rates of growth or etching.", "tables": [{"of": "From the adsorbed complex over the saddle. The molecule can desorb instead, so this doesn't rank gases by how readily they react.", "rates": [{"celsius": 100, "log10_per_second": {"r²SCAN+rVV10": 2.1, "HSE06-D3(BJ)": 1.0, "rev-vdW-DF2": 1.5, "RPBE": null, "ωB97M-V": -0.1}, "spread_in_decades": 2.2}, {"celsius": 200, "log10_per_second": {"r²SCAN+rVV10": 4.3, "HSE06-D3(BJ)": 3.4, "rev-vdW-DF2": 3.9, "RPBE": null, "ωB97M-V": 2.6}, "spread_in_decades": 1.7}, {"celsius": 300, "log10_per_second": {"r²SCAN+rVV10": 5.8, "HSE06-D3(BJ)": 5.0, "rev-vdW-DF2": 5.4, "RPBE": null, "ωB97M-V": 4.4}, "spread_in_decades": 1.4}, {"celsius": 400, "log10_per_second": {"r²SCAN+rVV10": 6.8, "HSE06-D3(BJ)": 6.2, "rev-vdW-DF2": 6.5, "RPBE": null, "ωB97M-V": 5.6}, "spread_in_decades": 1.2}]}, {"of": "Backwards from the path's end over the saddle. The molecule can desorb instead, so this doesn't rank gases by how readily they react.", "rates": [{"celsius": 100, "log10_per_second": {"r²SCAN+rVV10": 0.8, "HSE06-D3(BJ)": -1.2, "rev-vdW-DF2": 0.3, "RPBE": null, "ωB97M-V": -1.3}, "spread_in_decades": 2.1}, {"celsius": 200, "log10_per_second": {"r²SCAN+rVV10": 3.3, "HSE06-D3(BJ)": 1.8, "rev-vdW-DF2": 3.0, "RPBE": null, "ωB97M-V": 1.7}, "spread_in_decades": 1.6}, {"celsius": 300, "log10_per_second": {"r²SCAN+rVV10": 5.0, "HSE06-D3(BJ)": 3.8, "rev-vdW-DF2": 4.7, "RPBE": null, "ωB97M-V": 3.7}, "spread_in_decades": 1.3}, {"celsius": 400, "log10_per_second": {"r²SCAN+rVV10": 6.2, "HSE06-D3(BJ)": 5.1, "rev-vdW-DF2": 6.0, "RPBE": null, "ωB97M-V": 5.1}, "spread_in_decades": 1.1}]}]}, "states": {"about": "All of these are r²SCAN+rVV10's, unless a key names another method. An atom's number is its place in the cell, and a bonded neighbour is any atom within about 1.3 times the sum of the covalent radii, which at a saddle can be a mere contact. Energies count from the surface before the step, with any arriving gas far away. An imaginary wavenumber is from DFT's curvature along a direction that the optimiser's model gave, so its size is a lower limit. Stiff vibrations are the harmonic ones above 1300 cm⁻¹, of the atoms around the reacting bonds alone. A slab's gap and edges are those of the whole thin slab at its k-points, surface states and underside included, so they aren't the material's own. Where a molecule has no bound empty level, its LUMO is a state of its box. The dipole is the whole cell's, and is positive where its positive end is on top.", "in_order": [{"state": "the surface before the step", "is": "a minimum", "lengths_Å": {"O114–H135": 0.96}, "stiff_vibrations_per_cm": [3614, 3837], "bonded_neighbours_Å": {"O114": "H135 0.96, Al110 1.83, Al100 1.94", "O128": "H151 0.97, Al109 1.82, Al100 1.93", "H135": "O114 0.96"}, "bader_charges_e": {"O114": -1.43, "O128": -1.5, "H135": 0.57}, "gap_eV": {"r²SCAN+rVV10": 5.0, "HSE06-D3(BJ)": 5.69}, "band_edges_from_the_vacuum_eV": {"r²SCAN+rVV10": {"highest_filled": -5.57, "lowest_empty": -0.57}, "HSE06-D3(BJ)": {"highest_filled": -6.32, "lowest_empty": -0.63}}, "dipole_e_Å": 0.84}, {"state": "the arriving gas", "is": "a molecule of TiC₁₂H₂₈O₄", "lengths_Å": {"Ti155–O170": 1.8}, "stiff_vibrations_per_cm": [1306, 1348, 2973], "bonded_neighbours_Å": {"Ti155": "O159 1.80, O170 1.80, O181 1.81, O192 1.81", "O170": "C168 1.41, Ti155 1.80"}, "bader_charges_e": {"Ti155": 2.26, "O170": -1.17}, "homo_lumo_gap_eV": {"r²SCAN+rVV10": 4.69, "HSE06-D3(BJ)": 5.96}}, {"state": "the adsorbed complex", "is": "a minimum off the path, the lowest that was found with the gas whole, which may lie at another site", "energy_eV": -1.66, "lengths_Å": {"Ti155–O170": 1.8, "Ti155–O128": 2.33, "O192–H141": 1.79}, "stiff_vibrations_per_cm": [1303, 1347, 2954, 3479, 3701], "bonded_neighbours_Å": {"O128": "H151 0.98, Al109 1.89, Al100 2.17, Ti155 2.33", "H141": "O121 0.97", "Ti155": "O170 1.80, O159 1.85, O181 1.86, O192 1.86, O128 2.33", "O170": "C168 1.40, Ti155 1.80", "O192": "C190 1.43, Ti155 1.86"}, "bader_charges_e": {"O128": -1.46, "H141": 0.61, "Ti155": 2.3, "O170": -1.15, "O192": -1.2, "sum over the atoms from the gas": 0.0}, "gap_eV": {"r²SCAN+rVV10": 3.28, "HSE06-D3(BJ)": 4.59}, "dipole_e_Å": 1.18}, {"state": "the path's start", "is": "a minimum", "energy_eV": -1.43, "lengths_Å": {"H135–O170": 3.19, "Ti155–O114": 3.36, "O114–H135": 0.96, "Ti155–O128": 2.06, "Ti155–O170": 1.89}}, {"state": "the saddle", "is": "a saddle", "energy_eV": -0.76, "lengths_Å": {"H135–O170": 1.22, "Ti155–O114": 2.19, "O114–H135": 1.18, "Ti155–O128": 2.15, "Ti155–O170": 2.24}, "angles_deg": {"O114–H135–O170": 147, "Ti155–O170–H135": 73, "H135–O114–Ti155": 75, "O170–Ti155–O114": 63}, "imaginary_wavenumber_per_cm": 660, "stiff_vibrations_per_cm": [1357, 1753, 2921, 3422], "bonded_neighbours_Å": {"O114": "H135 1.18, Al110 1.82, Al100 1.95, Ti155 2.19", "O128": "H151 0.98, Al109 1.86, Al100 2.00, Ti155 2.15", "H135": "O114 1.18, O170 1.22", "Ti155": "O181 1.81, O159 1.83, O192 1.92, O128 2.15, O114 2.19, O170 2.24", "O170": "H135 1.22, C168 1.42, Ti155 2.24"}, "bader_charges_e": {"O114": -1.51, "O128": -1.46, "H135": 0.63, "Ti155": 2.31, "O170": -1.22}, "gap_eV": {"r²SCAN+rVV10": 3.78, "HSE06-D3(BJ)": 5.06}, "dipole_e_Å": 0.65}, {"state": "the path's end", "is": "a minimum", "energy_eV": -1.79, "lengths_Å": {"H135–O170": 0.98, "Ti155–O114": 1.89, "O114–H135": 3.32, "Ti155–O128": 2.18, "Ti155–O170": 4.17}, "stiff_vibrations_per_cm": [1346, 1422, 2990, 3386, 3423], "bonded_neighbours_Å": {"O114": "Al110 1.82, Al100 1.94, Ti155 1.89", "O128": "H151 0.98, Al109 1.86, Al100 1.99, Ti155 2.18", "H135": "O170 0.98", "Ti155": "O181 1.81, O159 1.87, O114 1.89, O192 1.93, O128 2.18, O124 2.37", "O170": "H135 0.98, C168 1.44"}, "bader_charges_e": {"O114": -1.45, "O128": -1.47, "H135": 0.62, "Ti155": 2.32, "O170": -1.17}, "gap_eV": {"r²SCAN+rVV10": 3.85, "HSE06-D3(BJ)": 5.16}, "dipole_e_Å": 0.84, "other_bonds_since_the_reactants": "O124–Ti155 formed"}, {"state": "the surface after the step", "is": "a minimum", "lengths_Å": {"Ti155–O114": 1.9, "Ti155–O128": 2.18}, "stiff_vibrations_per_cm": [3401], "bonded_neighbours_Å": {"O114": "Al110 1.81, Al100 1.93, Ti155 1.90", "O128": "H151 0.98, Al109 1.85, Al100 1.98, Ti155 2.18", "Ti155": "O159 1.82, O181 1.83, O114 1.90, O192 1.93, O128 2.18, O124 2.42"}, "bader_charges_e": {"O114": -1.47, "O128": -1.47, "Ti155": 2.31}, "gap_eV": {"r²SCAN+rVV10": 4.04, "HSE06-D3(BJ)": 5.37}, "band_edges_from_the_vacuum_eV": {"r²SCAN+rVV10": {"highest_filled": -5.75, "lowest_empty": -1.71}, "HSE06-D3(BJ)": {"highest_filled": -6.54, "lowest_empty": -1.17}}, "dipole_e_Å": 0.69, "other_bonds_since_the_reactants": "O124–Ti155 formed"}, {"state": "the leaving gas", "is": "a molecule of C₃H₈O", "lengths_Å": {"H135–O170": 0.96}, "stiff_vibrations_per_cm": [1340, 1392, 2951, 3811], "bonded_neighbours_Å": {"H135": "O170 0.96", "O170": "H135 0.96, C168 1.43"}, "bader_charges_e": {"H135": 0.55, "O170": -1.11}, "homo_lumo_gap_eV": {"r²SCAN+rVV10": 6.3, "HSE06-D3(BJ)": 6.89}}]}, "structures": {"about": "Positions in Å of the reacting groups and the atoms that hold them, with the vacuum along +z. The slab is periodic in its plane, so two bonded atoms may be printed a cell apart. The minima and saddles are r²SCAN+rVV10's.", "the path's start": "Al100 1.75 5.21 11.39; Al109 3.60 3.09 11.70; Al110 2.73 7.79 11.73; O114 1.68 6.64 12.64; O124 4.27 7.31 12.54; O128 3.28 4.64 12.76; H135 0.88 7.07 12.95; H151 4.03 5.25 12.60; Ti155 3.17 4.56 14.82; C156 3.95 8.46 15.82; C157 4.48 7.04 16.01; C158 4.94 6.84 17.45; O159 3.44 6.14 15.70; H160 3.51 8.61 14.83; H161 3.17 8.67 16.55; H162 4.75 9.19 15.96; H163 5.33 6.86 15.33; H164 4.11 7.02 18.13; H165 5.30 5.82 17.60; H166 5.75 7.53 17.69; C167 -0.95 5.25 15.71; C168 0.51 5.65 15.90; C169 0.88 5.59 17.37; O170 1.33 4.79 15.13; H171 -1.26 5.33 14.67; H172 -1.10 4.22 16.05; H173 -1.60 5.90 16.31; H174 0.66 6.68 15.53; H175 1.94 5.81 17.51; H176 0.29 6.32 17.93; H177 0.67 4.60 17.78; C178 2.72 2.02 17.75; C179 2.08 2.22 16.38; C180 1.62 0.91 15.75; O181 3.00 2.85 15.52; H182 2.01 1.56 18.44; H183 3.59 1.37 17.66; H184 3.03 2.98 18.16; H185 1.20 2.87 16.48; H186 2.49 0.29 15.50; H187 1.04 1.12 14.85; H188 0.99 0.35 16.44; C189 7.23 4.45 15.92; C190 5.91 3.69 15.88; C191 6.16 2.20 15.66; O192 5.09 4.22 14.84; H193 7.85 4.12 16.76; H194 7.06 5.53 16.02; H195 7.78 4.26 14.99; H196 5.38 3.82 16.84; H197 6.71 1.79 16.51; H198 5.21 1.67 15.57; H199 6.74 2.06 14.75", "the saddle": "Al100 1.78 5.19 11.40; Al109 3.58 3.09 11.70; Al110 2.68 7.79 11.76; O114 1.74 6.59 12.76; O124 4.25 7.34 12.60; O128 3.29 4.68 12.61; H135 0.97 6.53 13.64; H151 4.10 5.19 12.38; Ti155 2.86 5.72 14.44; C156 3.52 9.57 15.75; C157 3.91 8.12 16.01; C158 4.02 7.85 17.50; O159 2.96 7.26 15.43; H160 3.39 9.75 14.68; H161 2.57 9.79 16.25; H162 4.28 10.25 16.14; H163 4.89 7.93 15.54; H164 3.06 8.04 17.98; H165 4.30 6.82 17.70; H166 4.77 8.51 17.96; C167 -1.53 5.71 15.68; C168 -0.34 6.64 15.49; C169 0.20 7.11 16.83; O170 0.66 6.01 14.70; H171 -1.87 5.34 14.71; H172 -1.27 4.86 16.31; H173 -2.36 6.24 16.17; H174 -0.69 7.52 14.94; H175 1.01 7.82 16.70; H176 -0.60 7.57 17.42; H177 0.59 6.26 17.40; C178 2.24 3.72 17.71; C179 1.64 3.62 16.31; C180 1.38 2.18 15.90; O181 2.51 4.22 15.38; H182 1.56 3.31 18.45; H183 3.19 3.17 17.75; H184 2.44 4.77 17.96; H185 0.69 4.17 16.29; H186 2.32 1.62 15.89; H187 0.93 2.15 14.90; H188 0.70 1.70 16.60; C189 6.68 5.67 16.13; C190 5.37 4.93 15.89; C191 5.63 3.44 15.73; O192 4.73 5.46 14.74; H193 7.20 5.26 17.00; H194 6.52 6.73 16.28; H195 7.33 5.54 15.26; H196 4.71 5.07 16.75; H197 6.00 3.01 16.66; H198 4.70 2.92 15.47; H199 6.38 3.26 14.95", "the path's end": "Al100 1.79 5.21 11.37; Al109 3.56 3.09 11.70; Al110 2.65 7.81 11.72; O114 1.71 6.61 12.71; O124 4.17 7.37 12.71; O128 3.28 4.69 12.59; H135 1.19 8.81 15.15; H151 4.15 5.12 12.40; Ti155 2.79 6.11 14.18; C156 3.66 9.83 15.72; C157 3.67 8.33 16.02; C158 3.42 8.07 17.50; O159 2.69 7.65 15.24; H160 3.76 10.01 14.65; H161 2.72 10.28 16.06; H162 4.49 10.31 16.24; H163 4.65 7.92 15.74; H164 2.43 8.44 17.78; H165 3.48 7.01 17.73; H166 4.17 8.60 18.11; C167 -0.93 7.77 15.92; C168 -0.68 9.26 15.77; C169 -0.61 9.98 17.11; O170 0.51 9.51 15.02; H171 -0.93 7.27 14.95; H172 -0.14 7.32 16.53; H173 -1.88 7.58 16.41; H174 -1.48 9.71 15.17; H175 -0.39 11.04 16.96; H176 -1.56 9.89 17.65; H177 0.18 9.55 17.73; C178 1.15 4.88 17.39; C179 0.76 4.46 15.98; C180 0.66 2.95 15.85; O181 1.71 4.95 15.05; H182 0.36 4.62 18.10; H183 2.06 4.37 17.70; H184 1.32 5.95 17.44; H185 -0.21 4.91 15.73; H186 1.62 2.49 16.12; H187 0.42 2.64 14.84; H188 -0.10 2.56 16.53; C189 6.12 5.47 16.59; C190 4.80 4.96 16.04; C191 4.83 3.44 15.86; O192 4.54 5.59 14.80; H193 6.37 4.97 17.53; H194 6.08 6.54 16.77; H195 6.92 5.26 15.87; H196 4.00 5.20 16.75; H197 4.86 2.94 16.83; H198 3.93 3.11 15.33; H199 5.72 3.14 15.31"}, "run_times": ["search for the step's paths with the learned potential PET-MAD and D3(BJ) (199 atoms): 9,598 s on 16 vCPUs (Intel Xeon).", "first guesses at the step's saddles with the learned potential PET-MAD and D3(BJ) (199 atoms): 1,216 s on 16 vCPUs (AMD EPYC).", "searches for saddles and their ends with a learned potential, and not DFT, 3 runs (199 atoms): 46 to 338 s each on one shared H100.", "turning groups about their bonds, with no energies: 4 s on 4 vCPUs (Intel Xeon).", "relaxations with a learned potential, and not DFT, 2 runs (187 to 199 atoms): 36 to 73 s each on one shared H100.", "checks of the proposed structures with the learned potential PET-MAD and D3(BJ), 2 runs (199 atoms): 93 to 657 s each on 8 vCPUs (AMD EPYC).", "r²SCAN+rVV10 relaxation in our DFT code, with the learned potential PET-MAD choosing the steps, 10 runs (154 to 199 atoms): 34 to 125 s each on 16 vCPUs (AMD EPYC).", "r²SCAN+rVV10 single point in our DFT code, with a search for lower electronic states, 13 runs (154 to 199 atoms): 51 to 163 s each on 16 vCPUs (AMD EPYC, Intel Xeon).", "r²SCAN+rVV10 relaxation of a molecule in our DFT code, with the learned potential PET-MAD choosing the steps (45 atoms): 53 s on 16 vCPUs (AMD EPYC).", "r²SCAN+rVV10 single point of a molecule in our DFT code, with a search for lower electronic states (45 atoms): 74 s on 16 vCPUs (AMD EPYC).", "r²SCAN+rVV10 search for saddles and their ends in our DFT code, with the learned potential PET-MAD choosing the steps (199 atoms): 1,410 s on 16 vCPUs (AMD EPYC).", "search for the lowest product with the learned potential PET-MAD and D3(BJ) (199 atoms): 922 s on 16 vCPUs (Intel Xeon).", "r²SCAN+rVV10 relaxation of a molecule in our DFT code, with the learned potential PET-MAD choosing the steps, 2 runs (12 atoms): 32 to 38 s each on 8 vCPUs (AMD EPYC, Intel Xeon).", "r²SCAN+rVV10 single point of a molecule in our DFT code, with a search for lower electronic states, 2 runs (12 atoms): 22 to 39 s each on 8 vCPUs (AMD EPYC).", "rev-vdW-DF2 single point in our DFT code, with a search for lower electronic states, 2 runs (154 to 187 atoms): 34 to 70 s each on 16 vCPUs (AMD EPYC).", "RPBE single point in our DFT code, with a search for lower electronic states, 2 runs (154 to 187 atoms): 23 to 41 s each on 16 vCPUs (AMD EPYC).", "HSE06-D3(BJ) single point in our DFT code, with a search for lower electronic states, 2 runs (154 to 187 atoms): 17 to 23 s each on one H200.", "ωB97M-V single point in our DFT code, with a search for lower electronic states, 2 runs (154 to 187 atoms): 27 to 31 s each on one H200.", "rev-vdW-DF2 single point of a molecule in our DFT code, with a search for lower electronic states (45 atoms): 37 s on 16 vCPUs (AMD EPYC).", "RPBE single point of a molecule in our DFT code, with a search for lower electronic states (45 atoms): 30 s on 16 vCPUs (AMD EPYC).", "HSE06-D3(BJ) single point of a molecule in our DFT code, with a search for lower electronic states (45 atoms): 26 s on one H200.", "ωB97M-V single point of a molecule in our DFT code, with a search for lower electronic states (45 atoms): 27 s on one H200.", "rev-vdW-DF2 single point of a molecule in our DFT code, with a search for lower electronic states (12 atoms): 21 s on 8 vCPUs (Intel Xeon).", "RPBE single point of a molecule in our DFT code, with a search for lower electronic states (12 atoms): 14 s on 8 vCPUs (AMD EPYC).", "HSE06-D3(BJ) single point of a molecule in our DFT code, with a search for lower electronic states (12 atoms): 31 s on 8 vCPUs (AMD EPYC).", "ωB97M-V single point of a molecule in our DFT code, with a search for lower electronic states (12 atoms): 86 s on 8 vCPUs (AMD EPYC).", "rev-vdW-DF2 single points on 4 structures in our DFT code, with a search for lower electronic states (199 atoms): 344 s on 16 vCPUs (Intel Xeon).", "RPBE single points on 4 structures in our DFT code, with a search for lower electronic states (199 atoms): 157 s on 16 vCPUs (AMD EPYC).", "HSE06-D3(BJ) single points on 4 structures in our DFT code, with a search for lower electronic states (199 atoms): 62 s on one H200.", "ωB97M-V single points on 4 structures in our DFT code, with a search for lower electronic states (199 atoms): 101 s on one H200.", "r²SCAN+rVV10 force constants by finite differences in our DFT code, 6 runs (45 to 199 atoms): 291 to 912 s each on 16 vCPUs (AMD EPYC).", "r²SCAN+rVV10 force constants by finite differences in our DFT code (12 atoms): 114 s on 8 vCPUs (AMD EPYC)."]}